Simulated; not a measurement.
{"fragment": "BC", "formula": "BC", "face": "IrSi(011)", "about": "Part of a survey of atoms and small clusters of C, B, Si and P, some with N or O, which a precursor or co-reactant might leave in the thermal atomic layer deposition of IrSi on itself. The slab was cut from the crystal at rev-vdW-DF2's lattice (a = 5.556, b = 3.295, c = 6.265 Å), and is 7.4 Å thick, with its lowest 50% of atoms held and Si outermost. In rev-vdW-DF2 it had the lowest surface energy, by only 1 to 3%, of 38 endings of 9 low-index faces that aren't polar, each in its smallest cell, at chemical potentials midway between those of the film's equilibria with its two neighbouring solids. In rev-vdW-DF2's tests of this slab with Cl, CO and an adatom, a finer k-mesh than the energies' moved an energy of adsorption by up to 0.03 eV (1.6%), and more held layers by 0.07 eV (4.1%), where the percentages are of those energies' mean size.", "method": "Plane-wave PAW DFT. rev-vdW-DF2 made the structures and vibrations, from starts that learned potentials proposed, and r²SCAN+rVV10, optB88-vdW and RPBE are single points on those structures. optB88-vdW is close kin to rev-vdW-DF2, so their agreement shows little, and RPBE has no dispersion, so it binds large fragments too weakly. A star marks what is adsorbed. Each fragment is alone in its cell on a clean face, where a film that grows is crowded and rough. Energies are electronic, with no zero-point energy unless they say so. The slab is Ir48Si48, with its lowest 48 atoms held, in a cell of 1.57 nm² by 22.5 Å, with a dipole correction. Its k-mesh is 2×2 shifted for structures and 2×2 shifted for energies, which are extrapolated from a Gaussian smearing of 0.2 eV. Each energy had a search for lower electronic states. rev-vdW-DF2's also tested for a magnet, and the other methods have spin only where it found one. Free molecules and solids were relaxed in rev-vdW-DF2 too, in cells and meshes of their own, and each method has one cutoff for them and the slab. Atoms count as bonded within 1.22 times the sum of their covalent radii plus 0.1 Å, and hollows of different stacking aren't told apart. Wavenumbers are with the slab held still, so by the reduced mass the stretch of a bond to one of its atoms is too low, by up to about half where that atom is much the lighter.", "search": "The learned potential PET-MAD relaxed 40 starts, which were made by docking it at random sites. It then tried 16 changes to the lowest. Another learned potential relaxed 48 more starts. DFT relaxed 5 of the proposed structures.", "known_errors": ["Against 9 binding energies of H, O and small molecules on Ru, Rh and Ir, derived from measurements, the mean absolute error was 0.33 eV (29% of the mean size) in rev-vdW-DF2, 0.49 (43%) in r²SCAN+rVV10, 0.33 (29%) in optB88-vdW and 0.29 (25%) in RPBE. In rev-vdW-DF2, all of them were too strong. RPBE's error is mostly that of NH₃ and two alkanes, which it binds too weakly or not at all. In rev-vdW-DF2, 7 differences between them of over 0.2 eV (0.61 on average) were 25% off, and 100% had the right sign. So rev-vdW-DF2 missed our pass mark (0.2 eV and 25%, with differences under 50% off and 85% right in sign). Trends between faces are barely tested. No measured case had a halogen, a precursor or a large ligand, or was on Mo or a compound.", "No measured case had B, Si, P, a bare cluster or a C–C scission, and the error in an energy of formation grows with each atom.", "A random 75 early fragments were searched again, about three times as hard and from another seed. In rev-vdW-DF2 that found a state over 0.1 eV lower (3% of a mean formation energy) in 6 of them, by at most 0.8 eV. The larger ones among them had had about 50 to 65 starts on PET-MAD, where later ones have 112."], "formation_energy_eV": {"reaction": "BH3(g) + CH4(g) → BC* + 3.5 H2(g)", "rev-vdW-DF2": 1.78, "r²SCAN+rVV10": 2.11, "optB88-vdW": 1.8, "RPBE": 2.34, "range": "0.56 eV, 28% of their mean size (0.33 eV without RPBE)", "signs": "agree"}, "in_rev-vdW-DF2": {"bonded": "B to 2 Ir and 1 Si; C to 1 Ir and 1 Si", "bonds_to_the_slab_Å": {"B1–Ir(s)": [2.0, 2.18], "B1–Si(s)": [2.41], "C2–Si(s)": [1.81], "C2–Ir(s)": [2.12]}, "own_bonds_Å": {"B1–C2": 1.47}, "bader_charge_e": -0.85, "bader_charges_e": {"B1": 0.92, "C2": -1.77}, "work_function_eV": {"clean": 4.95, "with_it": 4.9}, "d_band_centre_of_the_bonded_atoms_when_clean_eV": -2.12, "largest_move_of_a_slab_atom_Å": 1.05, "wavenumbers_cm-1": "233 287 365 510 656 1275", "poses_and_their_eV_above_it_on_the_structures_mesh": [["B to 2 Ir and 1 Si; C to 1 Ir and 1 Si", 0.0], ["B to 2 Ir; C to 2 Ir and 1 Si", 0.01], ["B to 2 Ir; C to 1 Ir and 1 Si", 0.03], ["B to 2 Ir and 1 Si; C to 1 Ir and 1 Si", 0.06], ["B to 2 Ir and 1 Si; C to 2 Ir and 1 Si", 0.2]], "structure_Å": "B1 0.00 0.00 0.64; C2 -1.46 -0.13 0.61; Si(s) -0.50 -0.56 -1.65; Ir(s) -0.34 1.70 -0.68; Ir(s) 1.74 -0.17 -0.32; Ir(s) -2.40 -1.66 -0.53; Si(s) -2.92 0.94 0.74"}, "notes_on_the_results": {"doubts": ["It moves an atom of the slab by 1.05 Å, so it doesn't simply lie on the face as that was cut."]}, "run_times": ["a search for a fragment's poses with the learned potential PET-MAD (98 atoms): 247 s on 16 vCPUs (Intel Xeon).", "relaxations with a learned potential, and not DFT (98 atoms): 6 s on one shared H100.", "rev-vdW-DF2 relaxation of a slab, 6 runs (96 to 98 atoms): 55 to 299 s each on 16 vCPUs (AMD EPYC, Intel Xeon).", "rev-vdW-DF2 single point on a slab, with a search for lower electronic states, 4 runs (96 to 98 atoms): 24 to 248 s each on 16 vCPUs (AMD EPYC, Intel Xeon).", "r²SCAN+rVV10 single point on a slab, with a search for lower electronic states, 2 runs (96 to 98 atoms): 126 to 173 s each on 16 vCPUs (AMD EPYC).", "optB88-vdW single point on a slab, with a search for lower electronic states, 2 runs (96 to 98 atoms): 24 to 90 s each on 16 vCPUs (AMD EPYC, Intel Xeon).", "RPBE single point on a slab, with a search for lower electronic states, 2 runs (96 to 98 atoms): 22 to 87 s each on 16 vCPUs (AMD EPYC, Intel Xeon).", "rev-vdW-DF2 force constants of an adsorbate by finite differences in the DFT code (98 atoms): 401 s on 16 vCPUs (Intel Xeon)."]}